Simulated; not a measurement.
{"formula": "LaAgTeSe", "space_group": "R-3m", "property": "effective masses", "method": {"name": "r²SCAN+rVV10 without spin–orbit coupling or phonons, as the bare bands' conductivity masses, averaged over each edge's carriers at 300 K", "program": "The DFT code and BoltzTraP2 26.3.1", "known_error": "In our tests against HSE06 with spin–orbit coupling, r²SCAN's mean masses were 8% off for the electrons of 12 semiconductors and 13% off for the holes of nine, which were mostly too light."}, "notes": ["A carrier's mass is the harmonic mean over directions.", "The distance to the next band is the least at one k-point, among the states within 0.1 eV of the edge.", "Spin–orbit coupling on its heavy atoms can change the masses markedly.", "Coordinates of k are in the reciprocal axes of the conventional cell.", "The remaining notes are on the crystal's structure and ground state.", "r²SCAN+rVV10 puts Cu's and Ag's filled d levels too high, so such a compound's gap is typically 0.6 to 1.1 eV too narrow, and can close.", "With spin–orbit coupling a gap in r²SCAN+rVV10 is usually too narrow, so it needn't be nearer the real one than the gap without."], "caution": "Some of these results are doubtful; see the notes after them.", "values": {"electron_mass_mₑ": 0.81, "electron_masses_by_direction_mₑ": {"in the ab plane": 0.74, "along c": 0.98}, "electron_density_of_states_mass_mₑ": 0.75, "effective_density_of_conduction_states_at_300_K_per_cm3": 1.6e+19, "conduction_bottom_at": "zone-boundary point k = (0, 0, 1.5)", "distance_to_the_next_conduction_band_eV": 0.53, "hole_mass_mₑ": 1.1, "hole_masses_by_direction_mₑ": {"in the ab plane": 0.92, "along c": 1.8}, "hole_density_of_states_mass_mₑ": 3.0, "effective_density_of_valence_states_at_300_K_per_cm3": 1.3e+20, "valence_top_at": "near k = (0.1, 0, 0.83)", "distance_to_the_next_valence_band_eV": 0.0}, "structure": {"cell": {"a": 4.775, "c": 35.487}, "sites": [["Ag", "6c", 0, 0, 0.1947], ["La", "6c", 0, 0, 0.3899], ["Te", "6c", 0, 0, 0.1136], ["Se", "6c", 0, 0, 0.303]], "relaxed_in": "r²SCAN+rVV10", "starting_structure": "a calculated one from the Alexandria database"}, "ground_state": {"method": "r²SCAN+rVV10", "program": "dft", "energy_above_hull_meV_per_atom": 54, "magnetic_order": "none"}, "notes_on_the_results": {"notes": ["With spin–orbit coupling the valence top is at Γ, so the holes' masses may differ from these.", "The remaining notes are on the crystal's structure and ground state.", "The crystal lies 54 meV per atom above another structure of this formula, one built by analogy with a form of LaCuTeSe, in space group P2_1/c."]}, "run_times": {"this_property": ["r²SCAN+rVV10 single point with band energies, 2 runs (8 atoms, 49 k-points): 7 s (bands at 1 k-point) and 13 s (bands at 42 k-points) on 4 vCPUs (Intel Xeon).", "r²SCAN+rVV10 single point with band energies, 5 runs (8 atoms, 49 k-points): from 8 s (bands at 86 k-points) to 19 s (bands at 320 k-points) on 16 vCPUs (Intel Xeon), summing to 73 s.", "BoltzTraP2, band interpolation and Boltzmann transport (8 atoms, 7 bands, 544 irreducible k-points): 25 s on 4 vCPUs (AMD EPYC).", "Together these used 22 vCPU-minutes."]}}